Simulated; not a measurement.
{"material": "amorphous AlTaO₄ on InP", "family": "amorphous insulators on silicon, germanium and other cubic channels", "design": {"channel": "InP", "host": "Ta", "guest": "Al", "share": 0.5, "nitrogen": 0}, "what": "band alignment of amorphous AlTaO₄ and InP(001), as the mean of 10 stacks", "method": "A stack is periodic, with two abrupt interfaces on InP(001), and has no native oxide, interlayer, hydrogen or fixed charge. Both of the channel's faces end in In. The insulator has just enough extra anions to take the electrons of the faces' cut bonds. The insulator was melted and quenched between the faces by the learned potential PET-MAD, with every mass set to 25 u, under restraints that keep the channel whole, its back bonds free of anions, the anions apart and the film unpolarised. Then r²SCAN relaxed it for up to about eight steps at one k-point, with the channel's inner planes held, and lined up the two sides by the potentials at their atoms. The insulator's edges are medians over 6 cells of the glass alone, which PET-MAD quenched and r²SCAN relaxed. They are from PBE0 with 1/ε∞ of exact exchange, in one snapshot of PET-MAD's zero-point and 300 K vibrations. The channel's edges are HSE06's at r²SCAN's lattice, with the valence edge raised as spin–orbit coupling raises r²SCAN's. The code is our DFT code, but for the channel's lattice and spin–orbit shift and the glass's ε∞, which are VASP's. The optical permittivity is from r²SCAN in VASP.", "check_against_measurements": {"summary": "This method failed its check, against internal photoemission from one group on 12 channels and photoemission from seven groups on silicon. Between channels, a change in the insulator's conduction edge over the channel's valence edge was 0.68 eV off (root mean square), where 0.5 was allowed and predicting no change gives 0.70. A change of insulator was 0.69 eV off for electrons, against 0.64, and 0.87 for holes, against 0.92. Without silica, both were about twice as far off as predicting no change. Against internal photoemission, the conduction edges of insulators other than silica lay 0.5 eV too low on silicon, on average, and 0.5 eV too high on germanium. Barriers for holes were 0.7 eV too high on average, and Al₂O₃'s and HfO₂'s on silicon 0.9 to 2.3 eV too high. Nine of the alloy channels weren't compared, SiGe among them. The channel's gap, which the barrier for electrons subtracts, is unchecked, as are the density, the permittivity and the bonds.", "properties": {}}, "caveats": ["The potential feels no long-range field, and it sets where the ions near the interface end up, and so the interface's dipole. Melting eight pairs again in r²SCAN moved their mean barriers by up to 0.7 eV, and the standard errors leave that out.", "A stack has a gap if r²SCAN gives it over 0.3 eV at its one k-point. The others are averaged in, and the mean is unsound if they are the majority.", "By our own rule, a cell is partly crystallised if its cations' strongest Bragg peak is over half a perfect crystal's. Glassy ones have 0.15 to 0.4 of it, and some lie between.", "The hybrid's gaps of these glasses can miss those of real films by about 2 eV either way. Silica's is 9.9 eV against a measured 8.9 (Afanas'ev and Stesmans, 2000)."], "against_photoemission": "This very pair wasn't compared. In the check's Al₂O₃ on InP, the insulator's conduction edge over the channel's valence edge is within 0.1 eV of one group's measured value, and the barrier for holes is 1.08 eV above what follows from that group's gap of the insulator. This design may miss by another amount.", "percent_of_stacks_with_a_gap": 100.0, "channel_gap_ev": 1.329, "values": {"electron_barrier_ev": 2.459, "hole_barrier_ev": 2.573, "insulator_gap_ev": 6.361, "density_g_cm3": 5.26, "optical_permittivity": 3.216}, "standard_errors_of_sampling": {"electron_barrier_ev": 0.152, "hole_barrier_ev": 0.111, "insulator_gap_ev": 0.176, "density_g_cm3": 0.087, "optical_permittivity": 0.061}, "standard_deviation_between_stacks_ev": 0.29, "with_the_glass_edges_from": {"r2scan": {"electron_barrier_ev": 1.669, "hole_barrier_ev": 1.181}, "hse06": {"electron_barrier_ev": 2.051, "hole_barrier_ev": 1.952}, "dielectric_dependent_pbe0_at_rest": {"electron_barrier_ev": 2.603, "hole_barrier_ev": 2.745}}, "partly_crystallised_but_counted_with_the_rest": {"stacks": "0 of 10", "cells_of_the_glass": "0 of 6"}, "definitions": "The barrier for holes is the channel's valence edge less the insulator's, and that for electrons is the insulator's conduction edge less the channel's. By our own rule, the glass's valence edge passes over one filled level for every 20 anions, which in oxides usually puts it 0.2 to 0.7 eV under the highest, and with nitrogen can put it further. Its conduction edge passes over up to as many empty levels that are spread over fewer than ten atoms.", "run_times": ["r²SCAN and HSE06 on the channel's crystal in our DFT code (8 atoms): 28 s on 16 vCPUs (AMD EPYC).", "melt, quench and vibrations of the glass with PET-MAD, 6 runs (108 atoms): 1,697 to 1,790 s each on 4 vCPUs (AMD EPYC).", "r²SCAN relaxation of the glass in our DFT code, 6 runs (108 atoms): 125 to 575 s each on 16 vCPUs (AMD EPYC).", "levels of the glass in our DFT code, once with HSE06 and twice with dielectric-dependent PBE0, 6 runs (108 atoms): 189 to 618 s each on 16 vCPUs (AMD EPYC, Intel Xeon).", "melt and quench of the insulator on the channel with PET-MAD, 10 runs (250 atoms): 1,145 to 1,664 s each on 16 vCPUs (AMD EPYC).", "r²SCAN relaxation of the stack in our DFT code, 10 runs (250 atoms): 210 to 561 s each on 16 vCPUs (AMD EPYC, Intel Xeon)."]}